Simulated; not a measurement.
{"formula": "FeOF", "space_group": "P4_2/m", "property": "relaxed structure and formation energy", "method": {"name": "r²SCAN+U (U = 2.5 eV on Fe)", "program": "dft", "known_error": "On oxides and halides with a U in our tests, it missed measured formation enthalpies by 0.03 eV per atom and volumes by 1% on average. Its competing phases and elements may have used any of our builds. Put on one zero, their energies agreed within 0.13 meV per atom in nine of ten, but about one magnetic run in fifty ended in another state."}, "notes": ["A learned potential took the relaxation's first steps, and DFT finished it. No distortion of lower symmetry was looked for, except any that an order of spins or orbitals brings, so the crystal may be unstable against one.", "The hull is built from a list of measured and predicted phases of these elements, in the same method. Most of those were relaxed by a learned potential and then loosely by DFT, which in a few left the potential's cell as it was.", "The energies of the metals with a U, and of O₂, F₂ and Cl₂, each have a shift that is fitted to measured formation enthalpies.", "In our tests on fluorides of Cr and Co, the method favoured the metal's higher valence by about 0.2 eV per metal atom, which bears on the energy above the hull.", "The formation energy is relative to Fe's fitted energy, O₂'s fitted energy and F₂'s fitted energy.", "The relaxed crystal is itself among the listed phases, one from the Materials Project.", "In our tests on oxides, the gap in r²SCAN with a U missed measured ones by 0.5 eV on average, and was about as often too wide as too narrow.", "r²SCAN+U can choose the wrong magnetic order, or give one to a crystal that really has none."], "values": {"formation_energy_eV_per_atom": -2.116, "energy_above_hull_meV_per_atom": 2, "band_gap_eV": 2.73, "gap_is_direct": false, "least_direct_gap_eV": 2.77, "density_g_per_cm3": 4.61, "volume_Å3_per_atom": 10.92, "magnetic_order": "antiferromagnetic", "kind_of_order_is_decided_in_this_method": true, "net_moment_μB_per_formula_unit": 0.0, "dimensions_of_bonding": 3, "is_polar": false, "nearest_neighbours_Å": {"Fe–O": 1.89, "Fe–F": 2.09}, "neighbours": {"Fe": "3 O (1 at 1.89 and 2 at 1.92 Å) and 3 F (1 at 2.09 and 2 at 2.10 Å) [FeO₃F₃ octahedron, angles 81 to 104°]", "O": "3 Fe (1 at 1.89 and 2 at 1.92 Å)", "F": "3 Fe (1 at 2.09 and 2 at 2.10 Å)"}, "shortest_distances_of_other_pairs_Å": {"Fe–Fe": 3.04}, "lowest_mixture_of_other_formulas": [{"formula": "Fe2O3", "space_group": "R-3c", "share_of_atoms": 0.556, "formation_energy_eV_per_atom": -1.703, "structure_is_from": "the Materials Project"}, {"formula": "FeF3", "space_group": "R-3c", "share_of_atoms": 0.444, "formation_energy_eV_per_atom": -2.638, "structure_is_from": "the Materials Project"}], "energy_above_that_mixture_meV_per_atom": 2}, "measured": ["Measured on FeOF (rutile, P42/mnm): density 4.56 g/cm³ (X-ray density, X-ray cell).", "Measured on FeOF (rutile, P42/mnm): density 4.53 g/cm³ (directly observed density).", "Measured on FeOF (rutile, P42/mnm): density 4.55 g/cm³ (single crystal, X-ray density, X-ray cell)."], "structure": {"cell": {"a": 6.567, "c": 3.038}, "sites": [["Fe", "4j", 0.2267, 0.2371, 0], ["O", "4j", 0.2596, 0.9515, 0], ["F", "4j", 0.2638, 0.5537, 0]], "relaxed_in": "r²SCAN+U (U = 2.5 eV on Fe)", "before_relaxation": {"source": "a calculated one from the Materials Project", "space_group": "P4_2/m", "cell": {"a": 6.586, "c": 3.055}, "sites": [["Fe", "4j", 0.2246, 0.2428, 0], ["O", "4j", 0.2617, 0.9508, 0], ["F", "4j", 0.2649, 0.5563, 0]]}}, "notes_on_the_results": {"notes": ["Through its 3 O and 3 F, Fe shares edges with 2 Fe, and corners with 8 Fe (Fe–O/F–Fe 127 to 132°).", "Another structure of this formula, one from the Materials Project in space group Pmc2_1, lies 2 meV per atom above the crystal, which counts as a tie, and has nearly the same volume.", "Occupations of the d shells' natural orbitals, out of 1 for each spin, with U = 2.5 eV on Fe: Fe, majority 1.00, 0.99 × 4 and minority 0.23 × 2, 0.13, 0.12, 0.08.", "The band gap is indirect, from a point near k = (0.5, 0.03, 0.16) to X. The least direct gap lies at a point near k = (0.5, 0.5, 0.25). Here k is in the reciprocal axes of the conventional cell."]}, "run_times": {"relaxation_and_ground_state": ["r²SCAN+U single point, 18 runs: from 6 s (12 atoms, 63 k-points, light settings) to 27 s (12 atoms, 256 k-points, spin-polarised) on 4 vCPUs (AMD EPYC), summing to 4.2 min.", "r²SCAN+U single point (12 atoms, 300 k-points, spin-polarised): 14 s on 16 vCPUs (AMD EPYC).", "r²SCAN+U relaxation, 3 runs (spin-polarised): from 9 s (12 atoms, 72 k-points, 5 steps) to 13 s (12 atoms, 72 k-points, 7 steps) on 16 vCPUs (AMD EPYC), summing to 33 s.", "r²SCAN+U single point with band energies, 3 runs (12 atoms, 300 k-points, spin-polarised): from 11 s (bands at 39 k-points) to 21 s (bands at 155 k-points) on 16 vCPUs (AMD EPYC), summing to 51 s.", "Together these used 43 vCPU-minutes."]}}